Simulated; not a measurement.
{"formula": "ScPd", "space_group": "Pm-3m", "property": "relaxed structure and ground state", "method": {"name": "BEEF-vdW", "program": "VASP 6.6.1", "in_general": "The crystal is relaxed with density functional theory in VASP, a plane-wave PAW code, using BEEF-vdW, a nonlocal van der Waals functional that was trained on molecules, solids and surfaces, with spin. DFT starts from a learned potential's guess (PET-MAD or PET-OMat) where that lies near the starting structure, and from the starting structure too where the guess goes far. A few collinear magnetic orders are tried wherever a moment survives, and the relaxation keeps the starting symmetry unless such an order lowers it. All this is at 0 K, for perfectly ordered crystals, without zero-point energy, spin–orbit coupling or a Hubbard U. VASP gives the energies, forces and stresses, and our own optimiser moves the atoms and the cell, with the stress corrected for the finite cutoff."}, "structure": {"cell": {"a": 3.329}, "sites": [["Sc", "1a", 0, 0, 0], ["Pd", "1b", 0.5, 0.5, 0.5]], "relaxed_in": "BEEF-vdW", "starting_structure": "a measured one from the Crystallography Open Database", "before_relaxation": {"space_group": "Pm-3m", "cell": {"a": 3.283}, "sites": [["Sc", "1a", 0, 0, 0], ["Pd", "1b", 0.5, 0.5, 0.5]]}}, "values": {"volume_Å3_per_atom": 18.45, "density_g_per_cm3": 6.81, "formation_energy_eV_per_atom": -0.875, "band_gap_eV": 0.0, "magnetic_order": "none"}, "measured": ["Measured at an unlisted temperature: a = 3.283 Å (Transactions of the Metallurgical Society of AIME 224, 1082, 1962; COD 1523179). The relaxed volume is 4.3% larger."], "notes_on_the_results": {"notes": ["Relaxed ScPd: space group Pm-3m, 2 atoms in the primitive cell, 18.45 Å³ per atom, 6.81 g/cm³", "Neighbours: Sc has 8 Pd at 2.88 Å and 6 Sc at 3.33 Å. Pd has 8 Sc at 2.88 Å and 6 Pd at 3.33 Å.", "Formation energy: −0.875 eV per atom, from hcp Sc (space group P6_3/mmc, ferromagnetic in BEEF-vdW, unlike the real metal) and fcc Pd (space group Fm-3m, ferromagnetic in BEEF-vdW, unlike the real metal).", "Magnetism: no moments. No lower state came from starting with parallel spins.", "Band gap (BEEF-vdW): none, so it is a metal. The density of states at the Fermi level, averaged over about 0.1 eV, is 0.71 per eV per atom."]}, "run_times": {"this_calculation": ["VASP, BEEF-vdW single point, 3 runs (2 atoms, light settings): from 12 s (1,024 k-points, spin-polarised) to 16 s (128 k-points, spin-polarised) on 16 vCPUs, summing to 41 s.", "The learned potential PET-OMat, finite-difference Hessian to precondition DFT's relaxation, 2 runs (2 atoms): 7 to 9 s each on 4 vCPUs (AMD EPYC).", "VASP, BEEF-vdW relaxation, 2 runs (2 atoms, 3 steps): 35 s (1,372 k-points) and 47 s (2,916 k-points) on 16 vCPUs (Intel Xeon).", "VASP, BEEF-vdW single point with band energies (2 atoms, 1,372 k-points, bands at 118 k-points): 28 s on 16 vCPUs (AMD EPYC).", "Together these used 41 vCPU-minutes."]}}